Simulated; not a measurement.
{"formula": "Ni5Cu4", "space_group": "I4/mmm", "property": "magnetic moments under pressure", "method": {"name": "r²SCAN, from cells of slightly less and more volume with the shape and atoms relaxed, at 0 K", "program": "dft", "known_error": "In our tests of r²SCAN on three strongly magnetic metals, the net moment's fall with pressure was within 12% of the measured one in two of them, but three times too small in YFe₂, and in 29 crystals whose d ln m/d ln V was 1 or more, another meta-GGA found no magnetic order in half, and typically differed by a factor of two in the rest."}, "notes": ["The remaining notes are on the crystal's structure and ground state.", "r²SCAN can give a metal moments that are too large, or that the real one lacks, and can choose the wrong order."], "caution": "The crystal's structure or ground state is in some doubt; see the notes after the results.", "values": {"log_moment_slope_with_log_volume": 1.11, "hydrostatic_bulk_modulus_GPa": 195}, "structure": {"cell": {"a": 7.454, "c": 3.518}, "sites": [["Ni", "2a", 0, 0, 0], ["Ni", "8h", 0.3355, 0.3355, 0], ["Cu", "8i", 0.331, 0, 0]], "relaxed_in": "r²SCAN", "starting_structure": "a calculated one from the Alexandria database"}, "ground_state": {"method": "r²SCAN", "program": "dft", "energy_above_hull_meV_per_atom": 58, "magnetic_order": "ferromagnetic", "kind_of_order_is_decided_in_this_method": false}, "notes_on_the_results": {"notes": ["With 2% less and more volume (steps of 0.02 in ln V), and the shape and atoms relaxed, in the same magnetic order, the pressure changes by +4.09 and −3.70 GPa, which is a bulk modulus of 195 GPa. Each 1% of volume changes a by 0.34% and c by 0.33%.", "The integral of the spin density's size, which is 0.37 μB per atom, changes by −2.25% when squeezed and by +2.17% when stretched, so d ln m/d ln V is 1.11. The net moment changes by −0.045 and +0.042 μB per formula unit.", "The remaining notes are on the crystal's structure and ground state.", "The magnetic order is undecided, since the lowest states are too close to rank with confidence."]}, "run_times": {"this_property": ["r²SCAN relaxation in a fixed cell, 7 runs (9 atoms, 1,029 k-points, spin-polarised): from 11 s (1 step) to 52 s (3 steps) on 16 vCPUs, summing to 2.6 min."]}}